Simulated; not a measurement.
{"defect": "a dangling bond on C, backed by three Si (a C adatom on the hollow site)", "passivant": "H", "place": "0.4 Å into the amorphous SiO₂ from interface 1, the Si face, (0001), of 4H-SiC under SiO₂", "stack": "SiO₂ on the polar faces of 4H-SiC (model 3)", "series": ["H on the dangling bonds in a stack of SiO₂ on the polar faces of 4H-SiC (model 3)"], "model": "The clean cell has 280 atoms and is 11.1 × 11.1 Å in the plane. It repeats 15 Å of 4H-SiC and 12 Å of amorphous SiO₂, with no vacuum. In the plane the 4H-SiC has r²SCAN's lattice constant (a = 3.078 Å). The film is one small, fully bonded network of about 2.2 g/cm³, which stands in for the glass. Interface 1 has 11 Si–O bonds to the film, with one C adatom on a hollow between three Si (the H3 site). Interface 2 has six C–Si and three C–O bonds to the film. The cell is one of 48 networks that were annealed by switching bonds under a model of springs, with eight H atoms on chosen sorts of site. The learned potential PET-MAD relaxed the lowest, and r²SCAN chose among eight for a low energy, a clean gap, a small field in the channel and a usual density. The cell was aged until 47 anneals and pushes with PET-MAD proposed nothing that r²SCAN put 0.01 eV lower. r²SCAN then relaxed its atoms and its period. A real interface has many local structures, and this is only one.", "method": "Plane-wave PAW DFT in our DFT code, with waves that fade out about a cutoff of 510 eV and end at 561, the one k-point (¼, ¼, ¼) and 0.01 eV of Gaussian smearing. The meta-GGA r²SCAN and the screened hybrid HSE06 each relaxed all the atoms, at a fixed lattice. The learned potential PET-MAD, which knows no charge, relaxed 12 starts of the bare defect and 13 with the passivant, and proposed their forms. Rough neutral single points, and then the relaxed states' orbitals, suggested which charges could be stable with the Fermi level between about -1.6 and 4.7 eV on HSE06's scale below. No charge past ±4 was tried, nor past ±2 in a cell that differs from the clean one only by an O atom or an added H. r²SCAN relaxed the likeliest forms, and any that were built by rule, with the charge +1, 0 or −1 when bare and 0, −1 or −2 with the passivant. In each charge that the passivated one held, it also relaxed any new form among the lowest two that another learned potential found from those forms and 32 or more distortions. HSE06 relaxed the lowest of them, and further starts. Each charge's lowest state was then solved again with a free spin and a search for lower electronic states. A charge counts only if it stays at the defect, and its periodic images are removed by this study's own solution of Komsa and Pasquarello's model for layered dielectrics. The single points are only of the charges that HSE06 holds. So small a cell can't show a shallow level. A layer's band edges are calculated apart, in the same functional on a k-mesh, and lined up by the potential at its inner atoms. They are the bulk material's, and lack a thin layer's confinement, though a monolayer's are those of the lone sheet. A crystal's have r²SCAN's shift from spin–orbit coupling, which nothing else has, and a glass's lie in the tails of its bands. No energy has vibrations or temperature.", "known_errors": "Against 10 measured activation energies of H₂'s reaction with dangling bonds and of the H's loss, with zero-point terms, HSE06 was 0.35 eV off on average (16% of their size). That missed our marks, but beat predicting no change between like cases. The others' mean misses were: HISS 0.36 eV (17%), r²SCAN 0.39 eV (18%). At the Si and Ge of a channel, its barriers counted from H₂ in the gas were on average 0.33 eV too low (21%), and its energies to free an H atom 0.48 eV too high (18%). Some of the measured barriers count from H₂ dissolved in the oxide, which could move that first error by 0.1 eV (6%) either way. Those are all in Si, SiGe, SiC or SiO₂, and no other material's, passivant's or step's energy was checked. r²SCAN's anharmonic X–H stretches were on average 2.6% from 12 measured ones, some of them on free surfaces. That failed our check, as it did no better between like cases than predicting no change. Against 10 measured levels of dangling bonds at Si and SiC under SiO₂, HSE06 was 0.58 eV off on average (28% of the gap). That failed our check, as it did no better between like cases than predicting no change. On Si its +1/0 levels were on average 0.31 eV too low (28%), and its 0/−1 levels 0.13 eV too high (12%). On SiC those of a C adatom over a second-layer C, which may not be the measured centre, were 2.01 eV too high (62%). On the hollow site, which was tried afterwards, its +1/0 level was 0.43 eV too low (13%), and its 0/−1 level 0.92 eV too high (28%). Against 46 measured levels of main-group defects in bulk crystals, placed in the middle of such stacks' channels, HSE06 gave a value for 43, and was 0.13 eV off on average (7% of the gap). That missed our marks, but beat predicting no change between like cases. Against 24 measured levels of transition metals placed likewise, HSE06 was 0.18 eV off on average (13% of the gap). That passed our check. Against 9 measured levels in insulators, which are less surely assigned, HSE06 gave a value for 7, and was 0.54 eV off on average (8% of the insulator's calculated gap), mostly too low. That missed our marks, but beat predicting no change between like cases. Against 36 measured valence offsets at insulators, HSE06 was 0.73 eV off on average (36% of their size), mostly too low. That missed our marks, but beat predicting no change between like cases. HSE06's isotropic hyperfine couplings were a median of 22% from 9 measured ones. That missed our marks, but beat predicting no change between like cases. This stack's HSE06 barrier for holes from 4H-SiC into amorphous SiO₂, at its (0001) face, is 0.30 eV (11%) under the median of 4 laboratories' measurements, which span 1.1 eV. This stack's HSE06 barrier for electrons from the valence edge of 4H-SiC into amorphous SiO₂, at its (0001) face, is 1.05 eV (18%) under one laboratory's measurement. A 4×4 k-mesh moved r²SCAN's formation energies of seven defects by up to 0.03 eV (about 1%) in a stack on Si that is 12 Å wide, and a Si vacancy's by 0.18 eV (about 5%) in one of 11 Å. The search for forms had one round unless the method says two, and it can miss a lower one, above all in a glass. After one round, a harder search put some charge over 0.1 eV lower in r²SCAN in 18 of 70 random defects, by 0.55 eV on average (19% of those formation energies) and up to 1.3. After two, a third round did so in 8 of 50 others, by 0.47 eV on average (23% of those formation energies) and up to 1.0. A state with fewer than two unpaired electrons had our DFT code's light search for lower electronic states, and its standard one lowered none of 180 such states. In 139 defects, VASP's r²SCAN levels on the same structures differed by 0.02 eV on average (0.8% of the first layer's HSE06 gap). In 73 cases drawn at random, a wider search from another seed found a passivated form over 0.1 eV lower in r²SCAN for 21, by up to 3.44 eV (74% of its binding energy). In 69 cases, VASP's r²SCAN binding energy on the same structures differed by 0.03 eV on average (0.5%).", "notes": ["The passivated site is the clean stack's own, which was built round this H.", "In each charge the search preferred forms in which the passivant stays as a cap on that atom. One with other bonds can be lower.", "The lone interstitial: In HSE06's charge +1 it brings the new bonds Si110–H281 and C125–H281. In HSE06's charge −1 it brings the new bonds Si79–H281, Si80–H281, Si83–H281 and Si112–H281.", "Bare: The defect may have further levels in its own layer's wider gap, since a charge whose orbital lies in the bands of 4H-SiC can't be kept on it here.", "With the passivant: The defect may have further levels in its own layer's wider gap, since a charge whose orbital lies in the bands of 4H-SiC can't be kept on it here.", "With the passivant: At a level outside the gap of 4H-SiC, one of the two charges would in time give its carrier to those bands. It stays at the defect here, since this thin cell's gap is wider or its own atoms hold it.", "The interstitial H that some binding energies count from isn't at the named place in every charge. In HSE06 its charge −1 lies 7.0 Å into the 4H-SiC."], "conventions": "Edges, levels and orbitals count from each functional's own valence edge of 4H-SiC, where that layer comes nearest to the bare defect, though a lone interstitial inside that layer counts from the edge at its own place. A built-in field makes that edge vary with depth, which moves any energy that changes the charge. A binding energy is what it takes to remove the passivant, and a reaction energy is negative where passivation gives energy off. An energy at an edge or at mid-gap has the Fermi level there in 4H-SiC, and each defect in its lowest held charge. Atoms keep their numbers in the clean stack, added ones follow those, and z runs across the layers. Each near atom is at its periodic image nearest the defect, so a bond may cross the cell's edge. An IAO charge is an atom's charge in our DFT code's intrinsic atomic orbitals.", "band_edges_eV": {"HSE06": {"4H-SiC": {"valence": 0.0, "conduction": 3.13}, "amorphous SiO₂": {"valence": -2.54, "conduction": 4.94}}, "HISS": {"4H-SiC": {"valence": 0.0, "conduction": 3.67}, "amorphous SiO₂": {"valence": -2.9, "conduction": 5.64}}, "TASK": {"4H-SiC": {"valence": 0.0, "conduction": 2.96}, "amorphous SiO₂": {"valence": -2.33, "conduction": 6.17}}, "r²SCAN": {"4H-SiC": {"valence": 0.0, "conduction": 2.6}, "amorphous SiO₂": {"valence": -2.09, "conduction": 4.27}}, "G₀W₀ from HSE06, in the bulk crystal, on HSE06's scale, with no like correction to the defect's levels": {"known_error": "G₀W₀'s edges aren't shown to be better than the hybrids'. It has no vertex terms or vibrations, its gap of Si is 1.41 eV, or 26% over the 1.12 measured at room temperature, and a start from r²SCAN made seven crystals' gaps 6 to 15% narrower.", "4H-SiC": {"valence": -0.68, "conduction": 3.01}}}, "binding_energy_eV": {"against a free H atom": {"with both in charge 0": {"HSE06": 4.72, "HISS": 4.75, "r²SCAN": 4.67}, "with both in charge −1": {"HSE06": 3.36, "HISS": 3.42, "r²SCAN": 3.41}, "at the valence edge": {"HSE06": 4.56, "HISS": 4.45, "r²SCAN": 4.67}, "at mid-gap": {"HSE06": 4.72, "HISS": 4.75, "r²SCAN": 4.67}, "at the conduction edge": {"HSE06": 3.72, "HISS": 3.68, "r²SCAN": 3.78}}, "against interstitial H, as found at one place 5.0 Å into the 4H-SiC": {"at the valence edge, where HSE06 gives that the charge +1": {"HSE06": 2.75, "r²SCAN": 3.21}, "at mid-gap, where HSE06 gives that the charge +1": {"HSE06": 4.47, "r²SCAN": 4.52}, "at the conduction edge, where HSE06 gives that the charge −1": {"HSE06": 2.5, "r²SCAN": 2.62}}}, "reaction_energy_at_mid-gap_eV": {"exchanging atoms with H₂ molecules": {"HSE06": -2.46, "HISS": -2.49, "r²SCAN": -2.33}}, "effect on the gap of 4H-SiC": {"bare, it has a deep level in the gap; with the passivant, it is neutral across the gap": ["HSE06", "HISS", "TASK", "r²SCAN"]}, "lowest_held_charges_as_the_Fermi_level_rises_through_that_gap": {"bare": {"HSE06": ["+1", "0", "−1"], "HISS": ["+1", "0", "−1"], "TASK": ["0", "−1"], "r²SCAN": ["0", "−1"]}, "passivated": {"HSE06": ["0"], "HISS": ["0"], "TASK": ["0"], "r²SCAN": ["0"]}}, "charge_transition_levels_eV": {"bare": {"+1/0": {"HSE06": 0.16, "HISS": 0.3, "TASK": -0.2, "r²SCAN": -0.21}, "0/−1": {"HSE06": 2.13, "HISS": 2.6, "TASK": 1.72, "r²SCAN": 1.71}}, "passivated": {"0/−1": {"HSE06": 3.49, "HISS": 3.93, "TASK": 3.24, "r²SCAN": 2.97}}}, "agreement_of_the_functionals": {"spread_of_the_binding_energy_at_mid-gap": "0.08 eV, or 2% of HSE06's binding energy", "all_give_the_reaction_with_the_elements_one_sign": true}, "bare_at_mid-gap_in_HSE06": [{"charge": "0", "net_spin_moment_mu_B": 1, "atoms": [{"atom": "C181", "bonds_angstrom": {"Si170": 1.964, "Si175": 1.967, "Si176": 1.973}, "bond_angles_degrees": [88.5, 88.7, 89.0], "iao_charge": -0.66, "iao_charge_in_the_clean_stack": -0.82}], "largest_move_of_a_host_atom_angstrom": {"within 5 Å": 0.07, "beyond": 0.01}, "hirshfeld_spins": {"C181": 0.7}, "hyperfine_couplings_MHz": [{"atom": "C181", "isotope": "C-13", "isotropic": 191.4, "principal_values": [125.9, 126.2, 322.0]}, {"atom": "Si176", "isotope": "Si-29", "isotropic": 48.1, "principal_values": [40.4, 47.7, 56.1]}, {"atom": "Si175", "isotope": "Si-29", "isotropic": 46.7, "principal_values": [39.0, 46.3, 54.7]}, {"atom": "Si170", "isotope": "Si-29", "isotropic": 46.1, "principal_values": [38.9, 45.8, 53.7]}], "localised_orbitals": [{"eV": -0.17, "spin": "up", "filling": 1.0, "share_on_the_near_atoms": 0.79, "largest_shares": {"C181": 0.46}}, {"eV": 2.58, "spin": "down", "filling": 0.0, "share_on_the_near_atoms": 0.83, "largest_shares": {"C181": 0.46}}], "included_correction_for_periodic_images_eV": 0.0}], "passivated_in_HSE06": [{"charge": "0", "net_spin_moment_mu_B": 0, "atoms": [{"atom": "C181", "bonds_angstrom": {"H182": 1.084, "Si170": 1.985, "Si175": 1.987, "Si176": 1.995}, "bond_angles_degrees": [85.8, 86.0, 86.2, 127.7, 128.0, 128.4], "iao_charge": -0.82, "iao_charge_in_the_clean_stack": -0.82}, {"atom": "H182", "bonds_angstrom": {"C181": 1.084}, "iao_charge": 0.21, "iao_charge_in_the_clean_stack": 0.21}], "distances_across_the_defect_angstrom": {"C181–H182": 1.08}, "largest_move_of_a_host_atom_angstrom": {"within 5 Å": 0.0, "beyond": 0.0}, "included_correction_for_periodic_images_eV": 0.0, "near_atoms_angstrom": {"H182": [0.0, 0.0, 0.54], "C181": [0.0, 0.0, -0.54], "Si170": [-1.51, -0.43, -1.75], "Si175": [1.12, -1.07, -1.78], "Si176": [0.37, 1.54, -1.76], "O257": [-1.66, 1.12, 2.16], "C160": [1.74, 0.53, -2.51], "C158": [-1.31, 1.26, -2.52], "C157": [-0.45, -1.73, -2.55], "O254": [-2.31, 2.2, -0.17], "O277": [0.75, -2.54, 1.83], "O271": [3.04, 1.11, -0.12], "O278": [-0.71, -3.17, -0.25], "O275": [-0.12, -0.56, 3.36], "Si211": [-2.45, 2.31, 1.43], "O273": [2.17, 1.77, 2.4], "Si191": [3.35, 1.16, 1.47], "Si190": [-1.43, 0.37, 3.56], "Si195": [0.44, -2.07, 3.32]}}, {"charge": "−1", "net_spin_moment_mu_B": 1, "atoms": [{"atom": "C181", "bonds_angstrom": {"H182": 1.081, "Si170": 1.921, "Si175": 1.921, "Si176": 2.09}, "bond_angles_degrees": [86.1, 86.5, 88.1, 116.8, 131.7, 132.1], "iao_charge": -0.86, "iao_charge_in_the_clean_stack": -0.82}, {"atom": "H182", "bonds_angstrom": {"C181": 1.081}, "iao_charge": 0.19, "iao_charge_in_the_clean_stack": 0.21}, {"atom": "Si176", "bonds_angstrom": {"C160": 1.908, "C158": 1.917, "C181": 2.09, "C163": 2.1}, "bond_angles_degrees": [86.1, 86.2, 98.2, 100.1, 108.8, 170.7], "iao_charge": 0.72, "iao_charge_in_the_clean_stack": 1.03}], "distances_across_the_defect_angstrom": {"C181–H182": 1.08}, "largest_move_of_a_host_atom_angstrom": {"within 5 Å": 0.21, "beyond": 0.08}, "hirshfeld_spins": {"Si176": 0.39, "C163": 0.08, "C181": 0.06}, "hyperfine_couplings_MHz": [{"atom": "Si176", "isotope": "Si-29", "isotropic": -672.9, "principal_values": [-751.6, -638.5, -628.4]}, {"atom": "C163", "isotope": "C-13", "isotropic": 128.1, "principal_values": [121.6, 122.2, 140.5]}, {"atom": "C181", "isotope": "C-13", "isotropic": 66.6, "principal_values": [58.0, 63.1, 78.8]}, {"atom": "Si175", "isotope": "Si-29", "isotropic": -36.1, "principal_values": [-46.1, -31.5, -30.8]}], "localised_orbitals": [{"eV": 0.13, "spin": "up", "filling": 1.0, "share_on_the_near_atoms": 0.65, "largest_shares": {"C181": 0.21, "Si176": 0.14, "C158": 0.07, "C160": 0.07}}, {"eV": 0.43, "spin": "down", "filling": 1.0, "share_on_the_near_atoms": 0.74, "largest_shares": {"C181": 0.27, "Si176": 0.14, "C160": 0.09, "C158": 0.07}}, {"eV": 3.16, "spin": "up", "filling": 1.0, "share_on_the_near_atoms": 0.64, "largest_shares": {"Si176": 0.32, "C181": 0.12, "C163": 0.1}}], "included_correction_for_periodic_images_eV": 0.09}], "hydrogen's_vibrations_in_r²SCAN": {"charge": "0", "stretches_with_only_that_bond's_atoms_moving_per_cm": [{"bond": "C181–H182", "length_angstrom": 1.085, "with_H": {"harmonic": 3165, "anharmonic_fundamental": 3050}, "with_D": {"harmonic": 2324, "anharmonic_fundamental": 2261}}], "harmonic_modes_of_its_H_with_all_other_atoms_held_per_cm": [799, 807, 3045], "their_zero_point_energy_eV": {"H": 0.288, "D": 0.204}}, "charges_tried_and_not_held_with_the_passivant": {"HSE06": {"−2": "an electron lay in the stack's own empty states, wholly or in part"}, "r²SCAN": {"−2": "an electron lay in the stack's own empty states, wholly or in part"}}, "run_times": ["r²SCAN relaxation in our DFT code, 23 runs (279 to 281 atoms): 40 to 1,062 s each on 16 vCPUs (AMD EPYC, AMD EPYC 9755, Intel Xeon, Intel Xeon 6975P-C).", "search of the defect's forms with the learned potential PET-MAD, 4 runs (279 to 281 atoms): 238 to 467 s each on 16 vCPUs (AMD EPYC, Intel Xeon).", "r²SCAN single point with a search for lower states in our DFT code, 7 runs (279 to 281 atoms): 90 to 265 s each on 16 vCPUs (AMD EPYC, AMD EPYC 9755).", "r²SCAN rough single points on the proposed forms in our DFT code, 10 runs (279 to 281 atoms): 18 to 150 s each on 16 vCPUs (AMD EPYC, AMD EPYC 9R45, Intel Xeon, Intel Xeon 6975P-C).", "HSE06 relaxation in our DFT code, 6 runs (280 to 281 atoms): 210 to 2,324 s each on 16 vCPUs (AMD EPYC, Intel Xeon).", "HSE06 single point with a search for lower states in our DFT code, 4 runs (279 to 280 atoms): 31 to 42 s each on one H200.", "HSE06 relaxation in our DFT code, 3 runs (279 atoms): 13 to 20 s each on one H200.", "HISS single point with a search for lower states in our DFT code, 4 runs (279 to 280 atoms): 45 to 78 s each on one H200.", "TASK single point with a search for lower states in our DFT code, 4 runs (279 to 280 atoms): 89 to 206 s each on 16 vCPUs (AMD EPYC).", "r²SCAN relaxation in our DFT code, 3 runs (280 atoms): 12 to 24 s each on one H100.", "relaxations with a learned potential, and not DFT, 8 runs (280 to 281 atoms): 5 to 18 s each on one shared H100.", "r²SCAN single point with a search for lower states in our DFT code, 2 runs (280 atoms): 13 to 15 s each on one H100.", "HSE06 relaxation in our DFT code, 4 runs (280 to 281 atoms): 13 to 29 s each on one H100.", "HSE06 single point with a search for lower states in our DFT code, 5 runs (280 to 281 atoms): 33 to 51 s each on one H100.", "HISS single point with a search for lower states in our DFT code, 2 runs (280 atoms): 48 to 55 s each on one H100.", "TASK single point with a search for lower states in our DFT code, 2 runs (280 atoms): 11 to 21 s each on one H100.", "r²SCAN displacements of hydrogen in our DFT code (280 atoms): 527 s on 16 vCPUs (AMD EPYC 9755)."]}